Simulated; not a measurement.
{"formula": "HfPd5Ag2", "space_group": "I4/mmm", "property": "optical response and colour of a metal", "method": {"name": "r²SCAN", "program": "dft", "known_error": "In our tests on 21 metals, its reflectance near 633 nm missed the measured one by 4 percentage points in the median, but by 19 to 28 in copper, TiN and AuAl₂, and in an earlier test by 38 in VN."}, "notes": ["The spectrum is that of independent particles, without local fields or spin–orbit coupling. The free electrons' damping isn't calculated, but taken as 0.1 eV. The transitions between bands are smeared by 0.1 eV, and their lifetimes, which would smooth peaks and dips, are left out.", "A reflectance is a flat surface's at normal incidence, and the colour is that of its mirror reflection in daylight. They and ε are means over polarisations. The film is free-standing and has that mean ε, and the sunlight is AM1.5G. The sphere is far smaller than the wavelength, and a value for a range is a mean over photon energy. The dip is the lowest clear local minimum from 390 to 750 nm, and its place is only rough.", "r²SCAN puts the filled d bands of Ag too high, so any transitions from them begin too low, in a true metal by some tenths of an eV.", "The lowest plasmon is taken as the first energy at which ε₁ rises through zero with an ε₂ under 2, or under 5 if that zero is sharp. The strongest peak of energy loss can lie far higher. Over 8 eV ε₁ often grazes zero, so the plasmon can be many eV wide, and another zero could have counted. Its energy hasn't been tested against measurement."], "values": {"unscreened_plasma_energy_of_free_electrons_eV": 3.31, "least_unscreened_plasma_energy_over_polarisations_eV": 3.11, "polarisation_of_plasmon_and_onset": "along c", "lowest_plasmon_eV": 8.85, "interband_onset_eV": null, "reflectance_percent": {"450 nm": 63, "550 nm": 59, "633 nm": 57, "650 nm": 57}, "permittivity_at_633_nm": {"ε1": 3.7, "ε2": 27}, "dip_in_reflectance": {"wavelength_nm": 690, "reflectance_percent": 56}, "interband_ε2": {"0.5 eV": 37, "0.75 eV": 45, "1 eV": 48, "1.25 eV": 37, "1.5 eV": 30, "2 eV": 27, "3 eV": 14, "5 eV": 7.6}, "colour_CIELAB": {"L*": 81, "a*": -1, "b*": -3, "C*": 3}, "sunlight_absorbed_by_an_opaque_piece_percent": 40, "daylight_through_a_10_nm_film_percent": 15, "width_of_hyperbolic_range_eV": 0.0, "absorption_of_a_small_sphere_in_water_um2_per_um3": {"400 to 700 nm": 12, "700 to 1350 nm": 4.0}, "mean_interband_ε2_from_800_to_2500_nm": 41}, "structure": {"cell": {"a": 4.06, "c": 15.486}, "sites": [["Hf", "2a", 0, 0, 0], ["Pd", "2b", 0, 0, 0.5], ["Pd", "8g", 0, 0.5, 0.1217], ["Ag", "4e", 0, 0, 0.2515]], "relaxed_in": "r²SCAN", "starting_structure": "a calculated one from the Alexandria database"}, "ground_state": {"method": "r²SCAN", "program": "dft", "energy_above_hull_meV_per_atom": 0, "magnetic_order": "none"}, "notes_on_the_results": {"notes": ["The free electrons' plasma energy is 3.31 eV (3.1 across c and 3.7 along c). The plasmon is given for light polarised along c, where the crystal conducts best. That polarisation's ε₁ first rises through zero at 0.46 eV, but with an ε₂ of 56 that is too damped to count as a plasmon. The lowest zero that is sharp, or has little loss, is the plasmon at 8.85 eV.", "Up to 8 eV, the mean ε₂ of the transitions between bands has a local peak of 48 at 1.0 eV. For light polarised along c, the ε₂ of the transitions between bands is already over 1 at 0.3 eV, the lowest energy that is looked at, so no onset is given. A clear window, in which it stays under 1 just above the plasmon, is looked for only where the plasmon lies under 5 eV.", "At 633 nm, by axis, ε is 7.0 + 29i across c and −2.9 + 23i along c. Depending on the polarisation, it reflects 56% across c and 58% along c, a contrast of 2 points.", "The absorption of a small sphere of it in water has no strong, clear peak between 0.5 and 5 eV, but rises to 69 μm² per μm³ by 5 eV. The sphere's plasmon needs ε₁ near −3.5 and a small ε₂.", "From 1.40 eV to 2.07 eV, ε₁ is negative for one polarisation and positive for another, and that is the widest of several such stretches. But to count as hyperbolic it has to be larger in size than ε₂ in both, and no such range is 0.05 eV wide. Within that stretch it comes nearest at 1.88 eV, where ε is 8.4 + 27i across c and −4.3 + 26i along c."]}, "run_times": {"this_property": ["r²SCAN single point with independent-particle optics (8 atoms, 512 k-points, 147 bands, k·p interpolation between the k-points): 2.5 min on 4 vCPUs (AMD EPYC)."]}}